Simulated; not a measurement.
{"formula": "GdAgP4O12", "space_group": "P2_1/c", "property": "Mössbauer parameters", "of": {"nucleus": "155Gd"}, "method": {"name": "r²SCAN", "program": "dft", "known_error": "In our tests its isomer shifts missed 17 measured ones by 0.02 mm/s on average, of a range of 0.7."}, "notes": ["The parameters are for atoms at rest. Velocities are for the γ ray of 86.5 keV. The coupling is eQVzz, for the ground level's tabulated quadrupole moment Q of +1270 mb (Stone, IAEA, INDC(NDS)-0833, 2021).", "The isomer shift is against a source in SmPd₃, from the density at the nucleus by a straight line that is fitted to the measured shifts of 17 sites. Thirteen of those sites are in closely related silicides, and none is in an oxide. In our tests on three metals, Vzz was 0.4 to 1.6 times the measured one.", "Spin–orbit coupling is left out, which can move the gradients at and beside Gd. In our tests it moved some heavy elements' by next to nothing, and Bi's in Bi₂Se₃ by over half.", "The gradients are those of the magnetic state, whose order, uneven filling of the orbitals or slight distortion can give a site a gradient or an asymmetry that the structure's symmetry forbids.", "The remaining notes are on the crystal's structure and ground state.", "The gap in r²SCAN is typically 20 to 30% too narrow, by our tests.", "r²SCAN can choose the wrong magnetic order, or give one to a crystal that really has none."], "caution": "The crystal's structure or ground state is in some doubt; see the notes after the results.", "structure": {"cell": {"a": 7.245, "b": 13.103, "c": 12.149, "beta": 126.02}, "sites": [["Ag", "4e", 0.0646, 0.2249, 0.0655], ["Gd", "4e", 0.4646, 0.2175, 0.9772], ["P", "4e", 0.0066, 0.6008, 0.2532], ["P", "4e", 0.1119, 0.6146, 0.7373], ["P", "4e", 0.345, 0.6275, 0.1964], ["P", "4e", 0.4377, 0.0902, 0.702], ["O", "4e", 0.0773, 0.5136, 0.7948], ["O", "4e", 0.096, 0.6237, 0.1631], ["O", "4e", 0.1015, 0.1448, 0.896], ["O", "4e", 0.1937, 0.6066, 0.4021], ["O", "4e", 0.2005, 0.1657, 0.3], ["O", "4e", 0.2178, 0.6903, 0.8496], ["O", "4e", 0.2899, 0.5802, 0.707], ["O", "4e", 0.3334, 0.7106, 0.1086], ["O", "4e", 0.3527, 0.1615, 0.5856], ["O", "4e", 0.3579, 0.5216, 0.1363], ["O", "4e", 0.3718, 0.1091, 0.7955], ["O", "4e", 0.4785, 0.1319, 0.1539]], "relaxed_in": "r²SCAN", "starting_structure": "a calculated one from the Materials Project"}, "values": {"sites": {"Gd": {"isomer_shift_mm_per_s": 0.62, "quadrupole_coupling_mm_per_s": 4.62, "Vzz_1e21_V_per_m2": 10.5, "asymmetry": 0.68, "Vzz_axis": "at 77° to its shortest bond (to O)"}}}, "ground_state": {"method": "r²SCAN", "program": "dft", "energy_above_hull_meV_per_atom": 0, "magnetic_order": "ferromagnetic", "kind_of_order_is_decided_in_this_method": false}, "notes_on_the_results": {"notes": ["No hyperfine field is given, since in our tests at Eu and Gd its contact part was 3 to 8 times the whole measured field.", "The remaining notes are on the crystal's structure and ground state.", "The magnetic order is undecided, since the lowest states are too close to rank with confidence."]}, "run_times": {"this_property": ["r²SCAN single point with electric field gradients (72 atoms, 54 k-points, spin-polarised): 4.5 min on 16 vCPUs (AMD EPYC)."]}}